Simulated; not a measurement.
{"formula": "Ba2InSbSe5", "space_group": "Cmc2_1", "property": "Seebeck coefficient against doping and temperature", "of": {"carriers": "electrons"}, "method": {"name": "Boltzmann equation at a constant relaxation time, on HSE06's bands with spin–orbit coupling, as our own script fitted them to its levels and r²SCAN's", "program": "The DFT code and BoltzTraP2 26.3.1", "known_error": "In our only tests with gaps over 1 eV in r²SCAN, on three oxides and TiCoSb, whose gaps reach 2.2 eV, it fell short of all 14 measured coefficients, typically by a third. Our checks add no k-points between the lines that a note describes, so a value can occasionally be off by several times what they show, above all where many bands cross near an edge, as in a supercell."}, "notes": ["Each mass is that of one parabolic band with as many electrons and the same conductivity or Seebeck coefficient.", "While one sign of carrier conducts, the coefficient depends on how the relaxation time changes with energy, and not on its length. The second set of values has scattering in proportion to the density of states, which in doped crystals missed measurements by more, nearly always falling short, and sometimes had the wrong sign.", "The highest power factor is sought among the dopings of 10¹⁷ to 10²¹ per cm³ that give the coefficient the carriers' own sign, and leave the Fermi level within 0.5 eV of the gap.", "Doping only moves the Fermi level in the static crystal's bands, which is crude at 10²¹ per cm³. Phonon drag and polarons are left out, and whether the crystal can be so doped or so heated isn't calculated.", "The remaining notes are on the crystal's structure and ground state.", "Without spin–orbit coupling, a narrow gap in r²SCAN+rVV10 of a compound of Sb, Te, Hg or Tl can be too wide as well as too narrow."], "caution": "Some of these results are doubtful; see the notes after them.", "structure": {"cell": {"a": 4.304, "b": 19.022, "c": 13.157}, "sites": [["Ba", "4a", 0, 0.1134, 0], ["Ba", "4a", 0, 0.1297, 0.3788], ["In", "4a", 0, 0.4393, 0.2418], ["Sb", "4a", 0, 0.218, 0.6658], ["Se", "4a", 0, 0.0439, 0.6306], ["Se", "4a", 0, 0.2836, 0.0252], ["Se", "4a", 0, 0.3104, 0.3213], ["Se", "4a", 0, 0.3545, 0.687], ["Se", "4a", 0, 0.4963, 0.9121]], "relaxed_in": "r²SCAN+rVV10", "starting_structure": "a measured one from the Crystallography Open Database"}, "values": {"net_doping_per_cm3": [1e+18, 1e+19, 1e+20, 1e+21], "seebeck_coefficient_microvolt_per_K": {"300 K": [-369, -207, -116, -19], "600 K": [-540, -349, -184, -44], "900 K": [-611, -415, -228, -66]}, "seebeck_coefficient_with_scattering_by_density_of_states_microvolt_per_K": {"300 K": [-272, -92, -18, -28], "600 K": [-401, -210, -73, -39], "900 K": [-489, -295, -133, -54]}, "seebeck_coefficient_by_axis_microvolt_per_K": {"a": {"300 K": [-391, -232, -130, -21], "600 K": [-566, -373, -199, -45], "900 K": [-629, -432, -241, -67]}, "b": {"300 K": [-330, -155, -49, null], "600 K": [-459, -268, -109, null], "900 K": [-527, -331, -149, null]}, "c": {"300 K": [-341, -171, -74, null], "600 K": [-478, -287, -123, null], "900 K": [-543, -347, -163, -73]}}, "conductivity_over_relaxation_time_1e18_per_ohm_m_s": {"300 K": [0.096, 0.87, 6.4, 40], "600 K": [0.068, 0.66, 5.8, 39], "900 K": [0.056, 0.56, 5.2, 39]}, "conductivity_over_relaxation_time_by_axis_1e18_per_ohm_m_s": {"a": {"300 K": [0.17, 1.6, 15, 110], "600 K": [0.15, 1.5, 14, 110], "900 K": [0.14, 1.4, 13, 110]}, "b": {"300 K": [0.041, 0.34, 1.2, null], "600 K": [0.017, 0.16, 0.95, null], "900 K": [0.0098, 0.094, 0.7, null]}, "c": {"300 K": [0.078, 0.66, 3.2, null], "600 K": [0.038, 0.36, 2.4, null], "900 K": [0.023, 0.23, 1.8, 5.6]}}, "undoped_seebeck_coefficient_microvolt_per_K": {"900 K": -230}, "undoped_seebeck_coefficient_with_scattering_by_density_of_states_microvolt_per_K": {"900 K": -577}, "undoped_seebeck_coefficient_by_axis_microvolt_per_K": {"a": {"900 K": -416}, "b": {"900 K": -289}, "c": {"900 K": 337}}, "undoped_conductivity_over_relaxation_time_1e18_per_ohm_m_s": {"900 K": 0.00086}, "undoped_conductivity_over_relaxation_time_by_axis_1e18_per_ohm_m_s": {"a": {"900 K": 0.0018}, "b": {"900 K": 0.00014}, "c": {"900 K": 0.00062}}, "undoped_carriers_of_each_sign_per_cm3": {"900 K": 9500000000000000.0}, "fermi_level_above_the_conduction_band_bottom_eV": {"300 K": [-0.04, 0.03, 0.13, 0.38], "600 K": [-0.17, -0.04, 0.1, 0.38], "900 K": [-0.33, -0.15, 0.05, 0.38]}, "conductivity_mass_in_electron_masses": {"300 K": [0.29, 0.32, 0.44, 0.71], "600 K": [0.42, 0.43, 0.49, 0.72], "900 K": [0.5, 0.51, 0.54, 0.73]}, "seebeck_mass_in_electron_masses": {"300 K": [0.38, 0.47, 0.93, 0.62], "600 K": [0.72, 0.75, 0.9, 0.73], "900 K": [0.83, 0.84, 0.88, 0.75]}, "highest_power_factor_over_relaxation_time_1e10_W_per_m_K2_s": {"300 K": 8.6, "600 K": 21, "900 K": 31}, "doping_at_that_power_factor_per_cm3": {"300 K": 1e+20, "600 K": 2e+20, "900 K": 2e+20}, "seebeck_coefficient_at_that_power_factor_microvolt_per_K": {"300 K": -110, "600 K": -146, "900 K": -162}, "gap_of_these_bands_eV": 1.45}, "ground_state": {"method": "r²SCAN+rVV10", "program": "dft", "energy_above_hull_meV_per_atom": 0, "magnetic_order": "none"}, "notes_on_the_results": {"notes": ["The bands are r²SCAN's, corrected by a fit to HSE06's own levels at 36 k-points. Near the edges the fit misses a point that is left out of it by about 2 meV, on average.", "The bands have a gap of 1.45 eV, against a gap of 1.12 eV in r²SCAN with spin–orbit coupling.", "The sums count the calculated bands' states within 1.2 eV of the band edges, with BoltzTraP2's limit on the Fermi function's argument (fd._FD_XMAX) set to 60. For the second set, our script finds the mean squared velocity at each energy in bins of 0.005 meV, on up to eight randomly shifted k-meshes.", "BoltzTraP2 interpolated the bands from 979 k-points that symmetry leaves distinct, and misses further points near the edges by about 1 meV. The crystal's lattice planes lie up to 13.2 Å apart, so each k-point near a band edge was put on a line of 16 across the zone, at right angles to those planes. As a check, the sums were repeated with lines of half as many, and with a Fourier series that is smoother from one line to the next, each time with other random shifts. That changes the given tables of Seebeck coefficients and conductivities by 5% or less, with a coefficient's size taken as at least 86 μV/K and at most 500. Any that it changes by over 5%, or doesn't give, is null, as is an axis's coefficient wherever its conductivity is. So is any mass or power factor that rests on one, or itself changes by over 10%, or whose best doping isn't settled. The values along an axis are null wherever it conducts under 2% as well as the best, since the fit's errors of a few meV can exceed the bands' own dispersion along it.", "The undoped values hang on the gap, and the coefficient above all on the assumption that electrons and holes have the same relaxation time. At 900 K they hold only for a perfect crystal, since a real one's defects can outnumber so few carriers. At 300 and 600 K so few carriers cross the gap that they aren't given.", "The values without an axis are for grains of all orientations side by side. It can conduct under 5% as well along b and along c as it does at best, so the coefficient there is of little use, and a few carriers of the other sign can set it."]}, "run_times": {"this_property": ["r²SCAN single point, 2 runs (18 atoms): 50 s (20 k-points) and 2.4 min (80 k-points) on 4 vCPUs (Intel Xeon).", "r²SCAN single point with band energies, 2 runs (18 atoms, 20 k-points): 12 s (bands at 21 k-points) and 18 s (bands at 49 k-points) on 16 vCPUs (AMD EPYC).", "r²SCAN single point with band energies (18 atoms, 20 k-points, bands at 17 k-points): 2.0 min on 4 vCPUs (Intel Xeon).", "r²SCAN+SOC single point with band energies, 10 runs (18 atoms, 20 k-points): from 27 s (bands at 4 k-points) to 1.8 min (bands at 46 k-points) on 16 vCPUs (AMD EPYC), summing to 12 min.", "Gaussian-process model of a hybrid's correction to the bands, 3 runs: 2 s each on 4 vCPUs (Intel Xeon), summing to 6 s.", "HSE06+SOC single point with band energies, 5 runs (18 atoms, 10 k-points, bands at 6 k-points, light settings): 2.4 to 3.4 min each on 32 vCPUs (AMD EPYC), summing to 14 min.", "r²SCAN+SOC single point with band energies, 12 runs (18 atoms, 20 k-points): from 1.9 min (bands at 60 k-points) to 6.7 min (bands at 59 k-points) on 16 vCPUs (Intel Xeon), summing to 53 min.", "BoltzTraP2, band interpolation and Boltzmann transport, 3 runs (18 atoms, 22 bands): from 24 s to 32 s (both of those: 979 irreducible k-points) on 4 vCPUs (AMD EPYC), summing to 85 s.", "Together these used 25 vCPU-hours."]}}